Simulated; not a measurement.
{"series": "The intrinsic stacking fault on (1 1 1) in fcc Co, by normal strain", "what_changes": "the normal strain", "about": "These values are gathered from the members' own records, and the series may have further members that aren't given here. A pair of members is compared in the methods that have both. The methods disagree on it if two put it in opposite orders, each by more than any stated margin, and it's otherwise too close to tell if one is within that margin. Signs are counted likewise. A percentage is null where the mean size is within the margin. Agreement between methods doesn't show that they're right.", "quantities": [{"quantity": "the fault's energy, in mJ/m²", "methods_and_checks": [{"for": ["−3% of normal strain", "+3% of normal strain"], "about": "The strain lies along the normal, with the plane's lattice held. Against measured intrinsic faults in eight fcc metals, three of them from compilations, the median error was 7% (11 mJ/m²) in r²SCAN, 9% in PBEsol and 21% in RPBE. Other stackings weren't checked, nor any hcp metal but Co. The effect of strain or of carriers hasn't been checked against measurements."}, {"for": ["none"], "about": "Against measured intrinsic faults in eight fcc metals, three of them from compilations, the median error was 7% (11 mJ/m²) in r²SCAN, 9% in PBEsol and 21% in RPBE. Other stackings weren't checked, nor any hcp metal but Co."}], "members": [{"member": "−3% of normal strain"}, {"member": "none"}, {"member": "+3% of normal strain"}]}]}